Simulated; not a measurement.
{"formula": "Ba3ZnIn4", "space_group": "Pmmn", "property": "plasma frequency and Fermi velocity", "method": {"name": "r²SCAN", "program": "The DFT code and BoltzTraP2 26.3.1", "known_error": "In our tests on 28 metals, its plasma frequencies missed the measured ones by 13% in the median and were mostly too high, most of all in the magnets Fe and FeSn, at 1.7 and 2.6 times the measured."}, "notes": ["BoltzTraP2 interpolated the bands from 183 irreducible k-points. The sums over the Fermi surface are at 300 K, without spin–orbit coupling. The plasma frequency is Drude's, unscreened. All electrons are taken to have one mean free path λ, which isn't calculated. Correlations that make electrons heavier are left out."], "structure": {"origin_choice": 2, "cell": {"a": 6.46, "b": 13.107, "c": 6.585}, "sites": [["Ba", "2a", 0.25, 0.25, 0.0285], ["Ba", "4e", 0.25, 0.5071, 0.6892], ["Zn", "2b", 0.25, 0.75, 0.8276], ["In", "4e", 0.25, 0.6291, 0.1831], ["In", "4f", 0.0077, 0.25, 0.517]], "relaxed_in": "r²SCAN", "starting_structure": "a calculated one from the Alexandria database"}, "values": {"plasma_frequency_eV": 2.0, "rms_fermi_velocity_1e5_m_per_s": 3.39, "resistivity_times_mean_free_path_1e-16_ohm_m2": 53.5, "lowest_plasma_frequency_eV": 1.06, "highest_plasma_frequency_eV": 2.91, "resistivity_times_mean_free_path_along_best_axis_1e-16_ohm_m2": 34.9, "resistivity_times_mean_free_path_along_worst_axis_1e-16_ohm_m2": 109}, "ground_state": {"method": "r²SCAN", "program": "dft", "energy_above_hull_meV_per_atom": 37, "magnetic_order": "none"}, "notes_on_the_results": {"notes": ["The plasma frequency is 2.91 eV along a, 1.55 along c and 1.06 along b, with a root mean square of 2.00. On their own k-mesh, these sums have 0.46 states per eV and atom at the Fermi level.", "The resistivity times λ is 34.9 × 10⁻¹⁶ Ω m² along a, 54.7 along c and 109 along b, with a harmonic mean of 53.5."]}, "run_times": {"this_property": ["r²SCAN single point with band energies, 5 runs (16 atoms, 72 k-points): from 16 s (bands at 36 k-points) to 79 s (bands at 320 k-points) on 16 vCPUs, summing to 3.3 min.", "BoltzTraP2, band interpolation and Boltzmann transport, 3 runs (16 atoms): from 3 s (7 bands, 36 irreducible k-points) to 4 s (7 bands, 183 irreducible k-points) on 4 vCPUs (AMD EPYC), summing to 10 s.", "Together these used 53 vCPU-minutes."]}}